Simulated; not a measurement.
{"formula": "ScPSe3S", "space_group": "P-1", "property": "one free layer's structure and bands, and the energy to peel it off the crystal", "method": {"name": "r²SCAN+rVV10, with HSE06 for the gap that is marked so", "program": "dft", "known_error": "In our tests its exfoliation energies lay within the wide scatter of measurements for three crystals and 35% under the one measurement for a fourth, the gaps of 11 monolayers were on average a fifth narrower than tunnelling spectra give on a substrate (which itself narrows them), and the ionisation energies of three dichalcogenides were within 0.15 eV of the usual values on a substrate, so that with the narrow gaps their affinities came out 0.4 to 0.6 eV too large, while wide-gap BN's ionisation energy was 1.5 eV too small. Those tests were all without HSE06."}, "notes": ["Here k is in the reciprocal vectors of the layer's cell.", "The layer's values leave out spin–orbit coupling.", "The shortest contact between the crystal's layers is Se–Se.", "The layer was relaxed with about 14 Å of vacuum between its images, keeping its symmetry, and wasn't tested for distortions or unstable vibrations. Its cell is converged to about 0.3% by its stress, with any steps made between relaxations in fixed cells.", "The space group and the ground state are the bulk crystal's, as are the sizes of the errors in the later notes, though their warnings about the method hold for the layer too.", "The remaining notes are on the crystal's structure and ground state.", "The gap in r²SCAN+rVV10 is typically 20 to 30% too narrow, by our tests."], "caution": "Some of these results are doubtful; see the notes after them.", "structure": {"free_layer": {"layer_group_in_its_standard_setting": "p-1", "cell": {"a": 6.348, "b": 6.619, "gamma": 96.71}, "columns": ["element", "x", "y", "height_Å"], "atoms": [["Sc", 0.2037, 0.7983, -0.417], ["Sc", 0.7963, 0.2017, 0.417], ["P", 0.7022, 0.7513, -1.365], ["P", 0.2978, 0.2487, 1.365], ["Se", 0.4257, 0.7335, -2.637], ["Se", 0.9035, 0.5035, -1.64], ["Se", 0.3993, 0.2185, -0.738], ["Se", 0.6007, 0.7815, 0.738], ["Se", 0.0965, 0.4965, 1.64], ["Se", 0.5743, 0.2665, 2.637], ["S", 0.9245, 0.9996, -1.704], ["S", 0.0755, 0.0004, 1.704]], "relaxed_in": "r²SCAN+rVV10"}, "bulk_crystal": {"cell": {"a": 6.38, "b": 6.663, "c": 6.867, "alpha": 86.74, "beta": 88.55, "gamma": 82.92}, "sites": [["Sc", "2i", 0.2025, 0.1953, 0.0612], ["P", "2i", 0.3036, 0.7622, 0.8062], ["Se", "2i", 0.1013, 0.5218, 0.7656], ["Se", "2i", 0.3986, 0.7786, 0.113], ["Se", "2i", 0.4156, 0.2591, 0.3787], ["S", "2i", 0.0843, 0.0142, 0.753]], "relaxed_in": "r²SCAN+rVV10", "starting_structure": "a calculated one from the Open Quantum Materials Database"}}, "values": {"exfoliation_energy_meV_per_Å2": 16.4, "exfoliation_energy_meV_per_atom": 58, "layer_band_gap_eV": 1.71, "layer_gap_is_direct": null, "layer_least_direct_gap_eV": 1.74, "layer_least_direct_gap_at": "a point near k = (0, 0.03)", "layer_band_gap_hse06_eV": 2.33, "layer_ionisation_energy_eV": 6.26, "layer_electron_affinity_eV": 4.55, "layer_magnetic_order": "none", "layer_thickness_between_outermost_nuclei_Å": 5.27, "layer_strain_when_freed_percent": {"least": -0.9, "greatest": -0.2}, "layer_spacing_in_the_crystal_Å": 6.85, "shortest_contact_between_layers_Å": 3.68}, "ground_state": {"method": "r²SCAN+rVV10", "program": "dft", "energy_above_hull_meV_per_atom": 1, "magnetic_order": "none"}, "notes_on_the_results": {"notes": ["The layer's gap comes out indirect, with its valence top at a point near k = (0.47, −0.07) and its conduction bottom at Γ, but by under 0.1 eV, too little for the method to settle.", "In HSE06, by the DFT code, at the same positions and without spin–orbit coupling, the layer's gap is 2.33 eV, direct or nearly so. The crystal's gap in HSE06 is 1.89 eV."]}, "run_times": {"this_property": ["r²SCAN+rVV10 single point, 7 runs (12 atoms, 4×4×4 k-mesh): 7 to 9 s each on 16 vCPUs (AMD EPYC), summing to 57 s.", "r²SCAN+rVV10 single point, 2 runs (12 atoms, 16 k-points, cell with vacuum): 17 s each on 4 vCPUs (AMD EPYC).", "r²SCAN+rVV10 relaxation in a fixed cell, 5 runs (12 atoms, 16 k-points, cell with vacuum): from 12 s to 16 s (both of those: 7 steps) on 16 vCPUs (AMD EPYC), summing to 70 s.", "r²SCAN+rVV10 single point with band energies, 3 runs (12 atoms, 16 k-points, cell with vacuum): from 19 s (bands at 47 k-points) to 24 s (bands at 66 k-points) on 16 vCPUs (AMD EPYC), summing to 62 s.", "HSE06 single point with band energies, 2 runs (12 atoms): 21 s (60 k-points, bands at 5 k-points) and 23 s (12 k-points, bands at 4 k-points, cell with vacuum) on 32 vCPUs (AMD EPYC).", "Together these used 76 vCPU-minutes."]}}